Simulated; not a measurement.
{"formula": "La4RhIn3", "space_group": "P4/mmm", "property": "electric field gradients and quadrupole couplings", "method": {"name": "r²SCAN", "program": "dft", "known_error": "In our tests on 74 crystals, none a known magnet or with a U, 83 quadrupole couplings lay typically 10% from the measured ones, but small ones can be far off, and in four salts with nearly degenerate d orbitals Fe's Mössbauer splittings were mostly 1.6 to 3 times too large."}, "notes": ["The gradients are for atoms at rest. Vzz is the tensor's principal value of largest size. A coupling is the size of eQVzz/h, for the isotope's tabulated quadrupole moment Q (Stone, IAEA, INDC(NDS)-0833, 2021). A site's number counts its element's sites in the structure's order.", "Spin–orbit coupling is left out, which can move the gradients at and beside In. In our tests it moved some heavy elements' by next to nothing, and Bi's in Bi₂Se₃ by over half.", "The gradients are those of the magnetic state, whose order, uneven filling of the orbitals or slight distortion can give a site a gradient or an asymmetry that the structure's symmetry forbids. Where it makes a site's atoms differ, the largest is given. An NQR line leaves out the hyperfine field of that order, which would split it."], "caution": "Some of these results are doubtful; see the notes after them.", "structure": {"cell": {"a": 3.624, "c": 17.473}, "sites": [["La", "2g", 0, 0, 0.0989], ["La", "2g", 0, 0, 0.3676], ["Rh", "1c", 0.5, 0.5, 0], ["In", "1d", 0.5, 0.5, 0.5], ["In", "2h", 0.5, 0.5, 0.237]], "relaxed_in": "r²SCAN", "starting_structure": "a calculated one from the Alexandria database"}, "values": {"sites": {"La1": {"Vzz_1e21_V_per_m2": -1.35, "asymmetry": 0.0, "isotope": "139La", "quadrupole_coupling_size_MHz": 6.7, "highest_NQR_line_MHz": 1.44}, "La2": {"Vzz_1e21_V_per_m2": -6.47, "asymmetry": 0.0, "isotope": "139La", "quadrupole_coupling_size_MHz": 32.2, "highest_NQR_line_MHz": 6.91}, "Rh": {"Vzz_1e21_V_per_m2": 1.55, "asymmetry": 0.0}, "In1": {"Vzz_1e21_V_per_m2": -12.3, "asymmetry": 0.0, "Vzz_axis": "along c", "isotope": "115In", "quadrupole_coupling_size_MHz": 229, "highest_NQR_line_MHz": 38.2}, "In2": {"Vzz_1e21_V_per_m2": -12.6, "asymmetry": 0.0, "Vzz_axis": "along c", "isotope": "115In", "quadrupole_coupling_size_MHz": 236, "highest_NQR_line_MHz": 39.3}}}, "ground_state": {"method": "r²SCAN", "program": "dft", "energy_above_hull_meV_per_atom": 65, "magnetic_order": "ferromagnetic", "kind_of_order_is_decided_in_this_method": false}, "notes_on_the_results": {"notes": ["By Löwdin's projections, In1's p orbital along the axis of Vzz holds 0.82 electrons, and the two across it 0.67 each on average; In2's p orbital along the axis of Vzz holds 0.83 electrons, and the two across it 0.66 each on average. These counts move charge from anions to cations, so they compare only between sites with like neighbours, and to about 0.03 electron. In our tests an imbalance of under 0.2 electron followed the gradient poorly.", "At La1, La2 and Rh, a coarser mesh of k-points may change the gradient by up to a quarter, or by 0.04 × 10²¹ V/m² where it is small.", "The remaining notes are on the crystal's structure and ground state.", "The magnetic order is undecided, since the lowest states are too close to rank with confidence. DFT often gives a metal weak moments that the real one lacks, so this one's may not be real."]}, "run_times": {"this_property": ["r²SCAN single point with electric field gradients, 2 runs (8 atoms, spin-polarised): 2.2 min (800 k-points) and 7.6 min (1,734 k-points) on 16 vCPUs (Intel Xeon).", "r²SCAN single point (8 atoms, 392 k-points, spin-polarised): 3.1 min on 4 vCPUs (Intel Xeon).", "Together these used 2.8 vCPU-hours."]}}